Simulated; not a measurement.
{"formula": "WCo3", "space_group": "P6_3/mmc", "property": "dilute substitutional solute", "of": {"solute": "Sb"}, "method": {"name": "r²SCAN supercell, relaxed in a fixed cell and corrected for its strain", "program": "dft", "known_error": "In pure non-magnetic metals, plain r²SCAN missed 22 measured heats of solution by 0.13 eV on average and up to 0.5, 32 changes of volume by 0.6 Å³ and up to 3.8, with transition metals' the worst, and 18 bindings with a vacancy by 0.07 eV and up to 0.2, and all three heats at saturation were 0.3 to 0.7 eV too high; no compound was checked; no magnet was checked in this functional."}, "notes": ["One atom of Sb took the place of one of W or Co in an antiferromagnetic supercell of 64 atoms that repeats every 9.7 Å, and the atoms were relaxed in the fixed cell. Each of three unlike sites was calculated.", "The values leave out spin–orbit coupling.", "The remaining notes are on the crystal's structure and ground state.", "r²SCAN puts the magnetic metals Cr, Fe and Co too low in energy beside many of their compounds, so one that has been made can seem unstable, most of all where that element is among its competing phases.", "A non-collinear magnetic order, of which none was calculated, may be lower.", "r²SCAN can give a metal moments that are too large, or that the real one lacks, and can choose the wrong order."], "caution": "The crystal's structure or ground state is in some doubt; see the notes after the results.", "structure": {"cell": {"a": 5.071, "c": 4.131}, "sites": [["W", "2c", "1/3", "2/3", 0.25], ["Co", "6h", 0.8373, 0.6746, 0.25]], "relaxed_in": "r²SCAN", "starting_structure": "a measured one from the Crystallography Open Database"}, "values": {"replaces": "W", "heat_of_solution_from_its_element_eV": 1.01, "chemical_potential_of_the_replaced_atom_for_that_heat_from_its_element_eV": 0.0, "heat_of_solution_at_saturation_eV": 1.2, "change_of_volume_Å3_per_solute_atom": 3.9}, "ground_state": {"method": "r²SCAN", "program": "dft", "energy_above_hull_meV_per_atom": 88, "magnetic_order": "antiferromagnetic"}, "notes_on_the_results": {"notes": ["Its heat of solution on W is 1.01 eV, counted from rhombohedral Sb (space group R-3m). By these energies the host lies above a mixture of other phases, and so can't grow in equilibrium. The conditions that those would set stand in for its growth, with a chemical potential, counted from the element at 0 K, of 0.00 eV for W. The heat would be 1.57 eV on Co and 1.57 eV on Co. At saturation the heat on W is 1.20 eV, with chemical potentials, counted from the elements at 0 K, of −0.19 eV for Sb and 0.00 eV for W, in equilibrium with elemental Co, elemental W and solid CoSb₃ from the Materials Project. The higher the heat at saturation, the less dissolves. The host lies 88 meV per atom above its competing phases of other formulas, and is taken as level with them for the chemical potentials, which is a convention: setting them by the host and some of those phases could move a heat by many times that much.", "With the Sb on W, relaxing moves the nearest atoms: 12 Co by 0.04 Å outwards. The Sb stays on the site, and as nearest neighbours has 12 Co at 2.58 Å. By the cell's stress and the host's bulk modulus, each atom of Sb would swell the crystal by 3.9 Å³, or 34% of a mean atom's volume. For the fixed cell's strain, 0.01 eV has been taken off its energy there. The Sb has next to no moment.", "On Co the Sb would change the volume by +10.1 Å³, and has 8 Co at 2.48 to 2.69 Å and 4 W at 2.68 to 2.77 Å. On Co it would change the volume by +9.3 Å³, and has 8 Co at 2.48 to 2.67 Å and 4 W at 2.70 to 2.77 Å.", "No site between the atoms was calculated. Each cell was relaxed again after the Sb had been pushed 0.3 Å off its place, so that no symmetry could hold it. That gained no more than 0.02 eV. A lower form may still have been missed. Zero-point motion and the entropy of vibrations are left out.", "The remaining notes are on the crystal's structure and ground state.", "In its magnetic order, a distortion strains the crystal by up to 0.6% and shifts atoms by up to 0.01 Å, which is averaged out in the structure that is given."]}, "run_times": {"this_property": ["Choice of a supercell: 3 s on 16 vCPUs (AMD EPYC).", "r²SCAN single point, 3 runs (16 atoms, 864 k-points, spin-polarised): 26 to 31 s each on 16 vCPUs (AMD EPYC), summing to 86 s.", "r²SCAN single point, 3 runs (64 atoms, 6×6×6 k-mesh, spin-polarised): 5.7 to 7.0 min each on 32 vCPUs (AMD EPYC), summing to 19 min.", "r²SCAN relaxation in a fixed cell, 9 runs (64 atoms, 3×3×3 k-mesh, spin-polarised): from 2.8 min (5 steps) to 6.5 min (6 steps) on 16 vCPUs (AMD EPYC), summing to 37 min.", "Together these used 20 vCPU-hours.", "Its runs, timed or not, include those on the perfect crystal, but not any shared ones behind its elements' energies and its competing phases."]}}